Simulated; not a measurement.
{"formula": "CsGdMnTe3", "space_group": "Cmcm", "property": "refractive index and optical absorption", "method": {"name": "r²SCAN+rVV10 by independent particles, moved to HSE06's gap, without excitons, local fields, phonons or spin–orbit coupling", "program": "dft", "known_error": "We have no test on magnets, and in our tests on 54 other crystals with direct gaps over 1.2 eV, it missed the refractive index measured below the gap by 3% on average."}, "notes": ["Spin–orbit coupling, which is left out, narrows the band gap by an estimated 0.18 eV, and may move the onsets by as much.", "The onsets share the error of HSE06's gap. In our tests on 44 magnetic insulators of 3d metals, HSE06 missed the measured gap, mostly an edge of absorption, by 0.7 eV on average, and was usually too wide.", "The remaining notes are on the crystal's structure and ground state.", "Without a U, the gap in r²SCAN+rVV10 of a compound with moments on an open d shell can be several times too narrow.", "With spin–orbit coupling a gap in r²SCAN+rVV10 is usually too narrow, so it needn't be nearer the real one than the gap without.", "r²SCAN+rVV10 can choose the wrong magnetic order, or give one to a crystal that really has none."], "caution": "The crystal's structure or ground state is in some doubt; see the notes after the results.", "structure": {"cell": {"a": 4.459, "b": 16.682, "c": 11.789}, "sites": [["Cs", "4c", 0, 0.2568, 0.25], ["Gd", "4a", 0, 0, 0], ["Mn", "4c", 0, 0.5399, 0.25], ["Te", "4c", 0, 0.942, 0.25], ["Te", "8f", 0, 0.3754, 0.5555]], "relaxed_in": "r²SCAN+rVV10", "starting_structure": "a calculated one from the Open Quantum Materials Database"}, "values": {"refractive_index_at_long_wavelengths": 2.5, "electronic_permittivity": 6.26, "refractive_index_at_589_nm": 2.84, "refractive_index_at_589_nm_by_polarisation": {"along a": 2.93, "along b": 2.57, "along c": 2.99}, "birefringence_at_long_wavelengths": 0.215, "birefringence_at_589_nm": 0.423, "abbe_number": null, "onset_of_direct_absorption_at_1_per_μm_eV": 2.45, "onset_above_band_gap_eV": 0.22, "onset_of_direct_absorption_at_10_per_μm_eV": 2.6, "direct_absorption_at_589_nm_per_μm": 0, "efficiency_of_an_ideal_solar_cell_0.5_μm_thick_by_direct_absorption_percent": 12.3}, "ground_state": {"method": "r²SCAN+rVV10", "program": "dft", "energy_above_hull_meV_per_atom": 0, "magnetic_order": "antiferromagnetic"}, "notes_on_the_results": {"notes": ["Every transition is moved up by 0.54 eV, which makes the least direct gap 2.30 eV, as in HSE06. The band gap in HSE06 is 2.22 eV, and without phonons nothing is absorbed between the two.", "The transition across r²SCAN+rVV10's least direct gap is forbidden or nearly so: its Kane energy 2|p|²/m is under 0.01 eV. The first transition at that point whose mean Kane energy is 1 eV or more lies 0.80 eV higher.", "Some polarisation reaches 1 per μm at 2.43 eV, and at 2.57 eV all of them do, a spread of 0.14 eV. By axis, it is first reached at 2.43 eV along a, 2.57 eV along b and 2.47 eV along c.", "Up to 9 eV, the mean ε₂, smoothed by 0.1 eV, has peaks of 5.9 at 3.2 eV, 7.5 at 5.7 eV and 7.2 at 6.8 eV.", "The mean index rises by 0.6503 from 656 to 486 nm, for an Abbe number of 2.8, which doesn't count, since the crystal absorbs at or near those wavelengths.", "Sunlight (AM1.5G) offers 10.2 mA/cm² above the band gap of 2.22 eV, of which a film 500 nm thick on a mirror, with no reflection at its front, absorbs 7.0 by direct transitions. With only the radiative loss of a perfect absorber with that gap, a film's efficiency would be 12.3%.", "In a magnet one shift for all transitions is crude, and those within an ion's own shell, which colour many such crystals, are missing. Its magnetic order, with its orbitals, has less symmetry than the given structure, and so adds to any difference between polarisations. Domains, or warmth, would average that part out. If p, d or f levels of Te form a band edge, spin–orbit coupling mixes them, which can brighten a weak or forbidden transition, though not one that parity forbids, and can shrink the spread between polarisations. r²SCAN+rVV10 misplaces the f levels of Gd, so the transitions from or to them are unreliable.", "The remaining notes are on the crystal's structure and ground state.", "In its magnetic order, a distortion shifts atoms by up to 0.01 Å, which is averaged out in the structure that is given.", "The ground state's band edges weren't searched for again with spin–orbit coupling, so its gap with that may be too wide."]}, "run_times": {"this_property": ["HSE06 single point with band energies (24 atoms, 8 k-points, bands at 5 k-points, spin-polarised): 4.9 min on 32 vCPUs (Intel Xeon).", "r²SCAN+rVV10 single point with independent-particle optics (24 atoms, 48 k-points, 24-point k-mesh for the optics, 396 bands, k·p interpolation between the k-points, spin-polarised): 6.3 min on 16 vCPUs (Intel Xeon).", "r²SCAN+rVV10 single point with independent-particle optics (24 atoms, 48 k-points, 1 k-point for the optics, 118 empty bands, spin-polarised): 8.0 min on 16 vCPUs (Intel Xeon).", "Together these used 6.4 vCPU-hours."]}}